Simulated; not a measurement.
{"formula": "NaBa2TcH6", "space_group": "Fm-3m", "property": "band gap under pressure", "method": {"name": "r²SCAN, from cells of slightly less and more volume with the shape and atoms relaxed, at 0 K", "program": "dft", "known_error": "In our tests of r²SCAN on nine mostly stiff crystals without moments, the gap's dE/d ln V was on average 1.0 eV from the measured one and its dE/dP 7 meV per GPa, though a soft crystal's error per GPa can be many times that."}, "notes": ["The remaining notes are on the crystal's structure and ground state.", "The gap in r²SCAN is typically 20 to 30% too narrow, by our tests."], "structure": {"cell": {"a": 8.166}, "sites": [["Na", "4a", 0, 0, 0], ["Ba", "8c", 0.25, 0.25, 0.25], ["Tc", "4b", 0.5, 0.5, 0.5], ["H", "24e", 0.2766, 0, 0]], "relaxed_in": "r²SCAN", "starting_structure": "a calculated one from the Open Quantum Materials Database"}, "values": {"gap_slope_with_pressure_meV_per_GPa": 30.0, "gap_slope_with_log_volume_eV": -1.58, "least_direct_gap_slope_with_log_volume_eV": -2.63, "hydrostatic_bulk_modulus_GPa": 52.9}, "ground_state": {"method": "r²SCAN", "program": "dft", "energy_above_hull_meV_per_atom": 0, "band_gap_eV": 1.27, "magnetic_order": "none"}, "notes_on_the_results": {"notes": ["With 2% less and more volume (steps of 0.02 in ln V), and the shape and atoms relaxed, the pressure changes by +1.11 and −1.01 GPa, which is a bulk modulus of 52.9 GPa.", "The r²SCAN gap changes by +31 meV when squeezed and by −32 meV when stretched, so dE/d ln V is −1.58 eV and dE/dP is 30.0 meV per GPa.", "The least direct gap changes by +52 meV when squeezed and by −53 meV when stretched, so its dE/d ln V is −2.63 eV and its dE/dP is 49.8 meV per GPa."]}, "run_times": {"this_property": ["r²SCAN relaxation in a fixed cell, 3 runs (10 atoms, 7×7×7 k-mesh): from 12 s (1 step) to 15 s (3 steps) on 4 vCPUs (Intel Xeon), summing to 39 s.", "r²SCAN single point with band energies, 3 runs (10 atoms, 4×4×4 k-mesh, bands at 23 k-points): 6 s each on 4 vCPUs (Intel Xeon), summing to 18 s.", "Together these used 3.8 vCPU-minutes."]}}